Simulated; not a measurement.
{"formula": "CuNi4S8", "space_group": "F-43m", "property": "Bader charges", "method": {"name": "r²SCAN, with Bader's analysis of the density", "program": "our DFT code", "known_error": "In our tests on over 100 crystals, our DFT code's and VASP's mean charges of an element differed by 0.01 e in the median, and by about 0.3 e at most, in perchlorates, where our DFT code's match a calculation with all the electrons."}, "notes": ["Sites are numbered by element in the order of the structure's list, and are given only where an element's atoms differ by 0.05 e or more.", "A Bader charge is not an oxidation state: in a salt it's usually smaller, and in an alloy it also counts how the atoms share the space.", "Our own script averages the atoms' charges, and gives any maximum of the density on a bond between two like atoms of a non-metal or metalloid to those atoms.", "Electrons between the atoms, as in an electride, count as an atom's unless the density has a maximum there."], "caution": "The crystal's structure or ground state is in some doubt; see the notes after the results.", "values": {"mean_charges_e": {"Cu": 0.6, "Ni": 0.75, "S": -0.45}, "charges_of_unlike_sites_e": {"S1": -0.52, "S2": -0.38}, "mean_basin_volumes_Å3": {"Cu": 13.4, "Ni": 9.1, "S": 20.3}}, "structure": {"cell": {"a": 9.47}, "sites": [["Cu", "4a", 0, 0, 0], ["Ni", "16e", 0.3774, 0.3774, 0.3774], ["S", "16e", 0.1364, 0.1364, 0.1364], ["S", "16e", 0.6138, 0.6138, 0.6138]], "relaxed_in": "r²SCAN", "starting_structure": "a calculated one from the Alexandria database"}, "ground_state": {"method": "r²SCAN", "program": "our DFT code", "energy_above_hull_meV_per_atom": 52, "magnetic_order": "ferromagnetic", "kind_of_order_is_decided_in_this_method": false}, "notes_on_the_results": {"notes": ["The remaining notes are on the crystal's structure and ground state.", "The magnetic order is undecided, since the lowest states are too close to rank with confidence. DFT often gives a metal weak moments that the real one lacks, so this one's may not be real."]}, "run_times": {"this_property": ["Our DFT code, r²SCAN single point with Bader charges (13 atoms, 432 k-points, spin-polarised): 89 s on 4 vCPUs (AMD EPYC)."]}}